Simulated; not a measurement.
{"formula": "HgFeO3", "space_group": "P2_1/m", "property": "orbital make-up of the electronic states", "method": {"name": "r²SCAN+U+rVV10 (U = 2.5 eV on Fe), with Löwdin's projections of the states", "program": "our DFT code", "known_error": "In our tests on eleven compounds of Cr to Ni, VASP's U, which acts on other orbitals than our DFT code's, gave the d states 1 to 9 points more of the valence edge, in one made the lowest empty state another band's, and moved the d states' centre up by up to 0.4 eV and the anion's p down by up to 0.6 in the five where those were compared, while another choice of orbitals often changes a share by 10 to 60% of itself."}, "notes": ["Our DFT code projects the states on free atoms' orbitals, made orthogonal by Löwdin's method, and our own script averages over energy, so counts and shares are approximate.", "A shell's centre is the mean energy of the middle 80% of its filled states, over all its element's atoms, and its marks are the means around their 10% and 90% points. Its count includes its share of the bonds, so a formally empty shell has one too.", "What a shell has below the lowest energy that is counted, as in the 2s bands of N, O and F, is left out, so its count can be short.", "Energies are from the valence-band top, and states are counted down to −12 eV, or −17 for Hg 5d. A shell may have gaps between its marks, so its centre is a mean and needn't be a level. Weight in a distant band can pull a mark far out, and the centre too.", "The U lowers the filled states of the shell that it acts on and raises the empty ones, so these figures depend on its size.", "The shares of the highest filled and the lowest empty state are means over any states that are degenerate with them. Those within 0.3 eV can differ, since a flatter band nearby can outweigh that state.", "The rest of the states lies in shells that aren't named, such as most elements' outer s, or in no orbital, as between the atoms. Most metals' empty p shells aren't projected on, so their neighbours' counts and shares take in part of that weight.", "These states are calculated without spin–orbit coupling, which would split Hg 5d, and could mix or swap the make-up of the band edges.", "The remaining notes are on the crystal's structure and ground state.", "In our tests on oxides, the gap in r²SCAN with a U missed measured ones by 0.5 eV on average, and was about as often too wide as too narrow.", "With spin–orbit coupling a gap in r²SCAN+U+rVV10 is usually too narrow, so it needn't be nearer the real one than the gap without.", "r²SCAN+U+rVV10 can choose the wrong magnetic order, or give one to a crystal that really has none."], "caution": "The crystal's structure or ground state is in some doubt; see the notes after the results.", "structure": {"cell": {"a": 5.465, "b": 3.455, "c": 7.552, "beta": 106.28}, "sites": [["Hg", "2e", 0.2004, 0.25, 0.3534], ["Fe", "2e", 0.373, 0.25, 0.8405], ["O", "2e", 0.0579, 0.25, 0.6724], ["O", "2e", 0.5544, 0.25, 0.6672], ["O", "2e", 0.6682, 0.25, 0.0595]], "relaxed_in": "r²SCAN+U+rVV10 (U = 2.5 eV on Fe)", "starting_structure": "a calculated one from the Alexandria database"}, "values": {"filled_shells": {"Hg 5d": {"electrons_per_atom": 9.7, "centre_eV": -5.61, "lower_mark_eV": -6.9, "upper_mark_eV": -3.1}, "Fe 3d": {"electrons_per_atom": 5.7, "centre_eV": -5.74, "lower_mark_eV": -7.4, "upper_mark_eV": -1.9}, "O 2p": {"electrons_per_atom": 5.0, "centre_eV": -3.2, "lower_mark_eV": -6.7, "upper_mark_eV": -0.9}}, "shares_within_0.3_eV_of_the_valence_band_top_percent": {"O 2p": 69, "Fe 3d": 16, "Hg 5d": 11, "the rest": 4}, "shares_within_0.3_eV_of_the_conduction_band_bottom_percent": {"O 2p": 68, "Fe 3d": 19, "Hg 5d": 9, "the rest": 5}, "shares_of_the_highest_filled_state_percent": {"O 2p": 65, "Fe 3d": 20, "Hg 5d": 9, "the rest": 6}, "shares_of_the_lowest_empty_state_percent": {"O 2p": 67, "Fe 3d": 19, "Hg 5d": 9, "the rest": 5}}, "ground_state": {"method": "r²SCAN+U+rVV10", "program": "our DFT code", "energy_above_hull_meV_per_atom": 186, "magnetic_order": "antiferromagnetic"}, "notes_on_the_results": {"notes": ["The remaining notes are on the crystal's structure and ground state.", "The electrons with a U may settle in several states, and this is the lowest that a search found in this cell."]}, "run_times": {"this_property": ["Our DFT code, r²SCAN+U+rVV10 single point with density of states (10 atoms, 216 k-points, 1,408-point k-mesh for the density of states, spin-polarised): 2.7 min on 16 vCPUs (Intel Xeon)."]}}